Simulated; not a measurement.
{"formula": "SrCoWO6", "space_group": "C2", "property": "band gap", "method": {"name": "HSE06, without phonons or spin–orbit coupling, but for the values that name the coupling", "program": "dft", "known_error": "In our tests on 44 magnetic insulators of 3d metals, HSE06 missed the measured gap, mostly an edge of absorption, by 0.7 eV on average, and was usually too wide."}, "notes": ["Whether the gap is direct is judged in the zone of the magnetic cell, which is twice as large as the crystal's primitive cell and folds its bands.", "Excitations within a partly filled d shell can absorb light far below this gap.", "That is with the moments along c, and is only an estimate, since a magnet's band edges may be other states in the two methods.", "The remaining notes are on the crystal's structure and ground state.", "The crystal's structure is within 0.1 Å of space group P312.", "r²SCAN+U can choose the wrong magnetic order, or give one to a crystal that really has none.", "With a U, an order of the d orbitals can distort a crystal far more than it really does."], "caution": "The crystal's structure or ground state is in some doubt; see the notes after the results.", "values": {"band_gap_eV": 3.04, "gap_type": "indirect", "least_direct_gap_eV": 3.17, "band_gap_with_spin_orbit_eV": 3.03, "sizes_of_the_largest_moments_within_atomic_spheres_μB": {"Co": 0.98}}, "structure": {"cell": {"a": 5.07, "b": 8.701, "c": 5.371, "beta": 90.54}, "sites": [["Sr", "2a", 0, 0, 0], ["Co", "2b", 0, 0.6697, 0.5], ["W", "2b", 0, 0.3324, 0.5], ["O", "4c", 0.114, 0.5036, 0.6977], ["O", "4c", 0.1871, 0.8057, 0.6977], ["O", "4c", 0.1957, 0.1925, 0.7009]], "relaxed_in": "r²SCAN+U (U = 2.3 eV on Co and 3 eV on W)", "starting_structure": "a calculated one from the Alexandria database"}, "ground_state": {"method": "r²SCAN+U", "program": "dft", "energy_above_hull_meV_per_atom": 130, "band_gap_eV": 1.92, "band_gap_with_spin_orbit_eV": 1.91, "magnetic_order": "antiferromagnetic"}, "notes_on_the_results": {"notes": ["The gap with spin–orbit coupling is HSE06's, less the 0.01 eV that the coupling takes from the gap in r²SCAN+U on this structure.", "The remaining notes are on the crystal's structure and ground state.", "The crystal's relaxation began in space group P312 with 9 atoms in the primitive cell, and didn't keep that symmetry."]}, "run_times": {"this_property": ["HSE06 single point with band energies (18 atoms, 36 k-points, bands at 5 k-points, spin-polarised): 87 s on 16 vCPUs (Intel Xeon)."]}}